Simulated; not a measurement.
{"formula": "C8H7ClO3", "space_group": "P2_1", "property": "relaxed structure and formation energy", "method": {"name": "r²SCAN+rVV10", "program": "dft", "known_error": "On molecular and organic crystals with hydrogen in our tests, none with a Hubbard U, it put 14 formation energies 0.1 eV per atom below their measured enthalpies, and made volumes 5% too small, on average. Its competing phases and elements may have used any of our builds. Put on one zero, their energies agreed within 0.13 meV per atom in nine of ten, but about one magnetic run in fifty ended in another state."}, "notes": ["The hull is built from a list of measured and predicted phases of these elements, in the same method. Most of those were relaxed by a learned potential and then loosely by DFT, which in a few left the potential's cell as it was.", "The formation energy leaves out zero-point energy, which matters with so much hydrogen.", "The cohesive energy is relative to free atoms, and not to free molecules.", "An organic compound can lie far above the hull and still keep, since its bonds change only over high barriers.", "The groups are judged by their atoms' distances, and leave out bonds to metals.", "A label such as C1 counts that element's sites, in the structure's order.", "The formation energy is relative to graphite, H₂ molecules, O₂ molecules and Cl₂ molecules.", "Our list of phases has no other structure of this formula, so none was compared.", "In a crystal of molecules, the gap in r²SCAN+rVV10 was typically 35 to 45% narrower than by G₀W₀ in our tests."], "structure": {"cell": {"a": 7.918, "b": 7.4, "c": 13.789, "beta": 106.46}, "sites": [["C", "2a", 0.0447, 0, 0.4325], ["C", "2a", 0.0722, 0.5317, 0.8333], ["C", "2a", 0.0827, 0.6614, 0.9075], ["C", "2a", 0.0975, 0.4358, 0.6599], ["C", "2a", 0.1093, 0.5734, 0.7429], ["C", "2a", 0.1274, 0.8373, 0.8906], ["C", "2a", 0.1571, 0.7508, 0.7285], ["C", "2a", 0.1651, 0.8823, 0.8011], ["C", "2a", 0.3398, 0.5726, 0.4153], ["C", "2a", 0.358, 0.1472, 0.2051], ["C", "2a", 0.3659, 0.1928, 0.1087], ["C", "2a", 0.377, 0.28, 0.2782], ["C", "2a", 0.3936, 0.3708, 0.0857], ["C", "2a", 0.4069, 0.4597, 0.2575], ["C", "2a", 0.4159, 0.5014, 0.1605], ["C", "2a", 0.4474, 0.5981, 0.3411], ["H", "2a", 0.0581, 0.3052, 0.683], ["H", "2a", 0.054, 0.6248, 0.9772], ["H", "2a", 0.1058, 0.5542, 0.422], ["H", "2a", 0.1326, 0.9386, 0.9481], ["H", "2a", 0.188, 0.7862, 0.659], ["H", "2a", 0.2001, 1.0196, 0.7878], ["H", "2a", 0.2828, 0.5022, 0.5916], ["H", "2a", 0.2898, 0.0168, 0.4932], ["H", "2a", 0.3166, 0.2089, 0.6141], ["H", "2a", 0.3365, 0.0084, 0.2232], ["H", "2a", 0.3516, 0.0902, 0.0508], ["H", "2a", 0.372, 0.2428, 0.3535], ["H", "2a", 0.401, 0.4086, 0.0112], ["H", "2a", 0.4136, 0.7333, 0.309], ["O", "2a", 0.0099, 0.0829, 0.5014], ["O", "2a", 0.1708, 0.5555, 0.3698], ["O", "2a", 0.2051, 0.9678, 0.4289], ["O", "2a", 0.2599, 0.4115, 0.6384], ["O", "2a", 0.371, 0.091, 0.6063], ["O", "2a", 0.4052, 0.5726, 0.5067], ["Cl", "2a", 0.0057, 0.3145, 0.8553], ["Cl", "2a", 0.4685, 0.72, 0.132]], "relaxed_in": "r²SCAN+rVV10", "before_relaxation": {"source": "a measured one from the Crystallography Open Database", "space_group": "P2_1", "cell": {"a": 8.061, "b": 7.499, "c": 13.891, "beta": 106}, "sites": [["C", "2a", 0.0464, 0, 0.4327], ["C", "2a", 0.0692, 0.538, 0.8324], ["C", "2a", 0.0818, 0.6677, 0.9058], ["C", "2a", 0.0902, 0.4393, 0.6602], ["C", "2a", 0.1034, 0.5768, 0.7422], ["C", "2a", 0.1263, 0.839, 0.8879], ["C", "2a", 0.1494, 0.7508, 0.7265], ["C", "2a", 0.1603, 0.8814, 0.798], ["C", "2a", 0.3435, 0.5699, 0.4149], ["C", "2a", 0.3635, 0.1506, 0.2078], ["C", "2a", 0.3689, 0.1964, 0.112], ["C", "2a", 0.3852, 0.2825, 0.281], ["C", "2a", 0.3963, 0.3697, 0.0885], ["C", "2a", 0.4124, 0.4596, 0.259], ["C", "2a", 0.4186, 0.4991, 0.1622], ["C", "2a", 0.4494, 0.5981, 0.3413], ["H", "2a", 0.0514, 0.3241, 0.6831], ["H", "2a", 0.0597, 0.6381, 0.9677], ["H", "2a", 0.123, 0.5445, 0.415], ["H", "2a", 0.1339, 0.9287, 0.9372], ["H", "2a", 0.1738, 0.7805, 0.6653], ["H", "2a", 0.191, 0.9999, 0.7857], ["H", "2a", 0.267, 0.4735, 0.604], ["H", "2a", 0.276, 0.0205, 0.483], ["H", "2a", 0.336, 0.1785, 0.613], ["H", "2a", 0.3452, 0.0301, 0.2235], ["H", "2a", 0.3534, 0.1068, 0.062], ["H", "2a", 0.3814, 0.2512, 0.3466], ["H", "2a", 0.3999, 0.4005, 0.0227], ["H", "2a", 0.422, 0.7187, 0.3102], ["O", "2a", 0.0107, 0.0697, 0.5036], ["O", "2a", 0.1779, 0.5617, 0.3688], ["O", "2a", 0.2039, 0.9771, 0.427], ["O", "2a", 0.2502, 0.41, 0.64], ["O", "2a", 0.3726, 0.0931, 0.6055], ["O", "2a", 0.4066, 0.5601, 0.5049], ["Cl", "2a", 0.006, 0.3245, 0.8568], ["Cl", "2a", 0.467, 0.7157, 0.1323]]}}, "values": {"formation_energy_eV_per_atom": -0.368, "energy_above_hull_meV_per_atom": 232, "cohesive_energy_eV_per_atom": 4.99, "band_gap_eV": 4.13, "gap_is_direct": true, "least_direct_gap_eV": 4.13, "density_g_per_cm3": 1.6, "volume_Å3_per_atom": 10.2, "magnetic_order": "none", "covalent_groups_of_non_metals_per_formula_unit": {"C8H7ClO3": 1}, "dimensions_of_bonding": 0, "is_polar": true, "nearest_neighbours_Å": {"H–O": 0.98, "C–H": 1.08, "C–O": 1.22, "C–C": 1.39, "C–Cl": 1.74}, "neighbours": {"C1 and C9": "2 O at 1.22 to 1.31 Å (124 to 125° apart) and 1 C at 1.52 Å", "C2 and C15": "2 C at 1.39 Å (122° apart) and 1 Cl at 1.74 Å", "C3, C6, C7, C8, C10, C11, C12 and C13": "1 H at 1.08 to 1.09 Å and 2 C at 1.39 to 1.40 Å (C–C–C 119 to 121°)", "C4 and C16": "1 H at 1.09 to 1.10 Å, 1 O at 1.41 to 1.42 Å and 2 C at 1.51 to 1.52 Å", "C5 and C14": "3 C at 1.39 to 1.51 Å", "H1, H2, H4, H5, H6, H10, H11, H12, H13 and H14": "1 C at 1.08 to 1.10 Å", "H3, H8 and H9": "1 O at 0.99 to 1.01 Å, facing 1 O at 1.60 to 1.63 Å (O–H···O 163 to 171°)", "H7": "1 O at 0.98 Å, facing 1 O at 1.80 Å (O–H···O 149°)", "O1 and O6": "1 C at 1.22 to 1.23 Å", "O2, O3, O4 and O5": "1 H at 0.98 to 1.01 Å and 1 C at 1.31 to 1.42 Å", "Cl1 and Cl2": "1 C at 1.74 Å"}, "lowest_mixture_of_other_formulas": [{"formula": "(H3O)Cl·2H2O", "space_group": "Cc", "share_of_atoms": 0.579, "formation_energy_eV_per_atom": -1.036, "structure_is_from": "the Materials Project"}, {"formula": "C", "share_of_atoms": 0.421}], "energy_above_that_mixture_meV_per_atom": 232}, "measured": ["Measured at 100 K: a = 8.061 Å, b = 7.499 Å, c = 13.891 Å and β = 106.00° (Chem.Commun., 2012; COD 7107329). The relaxed volume is 4.0% smaller. In the measured cell, the relaxed fractional coordinates put every atom but H within 0.11 Å of its measured place, and every H within 0.33 Å. A measured place of H is often rough, above all where it was found with X-rays, which hardly see H and put it too near the atom that it is bonded to."], "notes_on_the_results": {"notes": ["DFT reaches this structure both by itself and after a learned potential has taken the relaxation's first steps. No distortion of lower symmetry was looked for, except any that an order of spins or orbitals brings, so the crystal may be unstable against one.", "The strongest bonds, judged by their lengths, form separate C₈H₇O₃Cl groups, and the shortest contact between those is H–O at 1.60 Å. Between atoms other than H it is O–O at 2.58 Å.", "No moments survive from a start with parallel spins.", "The band gap is direct, at the zone-boundary point k = (0, 0, 0.5). Here k is in the reciprocal axes of the conventional cell."]}, "run_times": {"relaxation_and_ground_state": ["The learned potential PET-MAD, first guess at the structure, which DFT may not use (76 atoms): 58 s on 4 vCPUs (AMD EPYC).", "r²SCAN+rVV10 single point, 2 runs (76 atoms, 12 k-points, spin-polarised): 15 to 19 s each on 16 vCPUs (AMD EPYC).", "r²SCAN+rVV10 relaxation, 3 runs (76 atoms): from 27 s (60 k-points, 2 steps) to 35 s (12 k-points, 13 steps) on 16 vCPUs (AMD EPYC), summing to 90 s.", "r²SCAN+rVV10 single point with band energies, 3 runs (76 atoms, 12 k-points): from 34 s (bands at 18 k-points) to 39 s (bands at 59 k-points) on 16 vCPUs, summing to 1.9 min.", "Together these used 67 vCPU-minutes."]}}